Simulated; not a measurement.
{"formula": "LaMgNi2Ga2", "space_group": "P-3m1", "property": "relaxed structure and formation energy", "method": {"name": "r²SCAN", "program": "dft", "known_error": "On alloys and other crystals with few anions or none in our tests, it missed measured formation enthalpies by 0.05 eV per atom and volumes by 1.5% on average. Its competing phases and elements may have used any of our builds. Put on one zero, their energies agreed within 0.13 meV per atom in nine of ten, but about one magnetic run in fifty ended in another state."}, "notes": ["A learned potential took the relaxation's first steps, and DFT finished it. No distortion of lower symmetry was looked for, except any that an order of spins or orbitals brings, so the crystal may be unstable against one.", "The hull is built from a list of measured and predicted phases of these elements, in the same method. Most of those were relaxed by a learned potential and then loosely by DFT, which in a few left the potential's cell as it was.", "In our tests the cohesive energies of 22 transition metals missed by 0.4 eV per atom on average, and a compound carries its elements' errors in proportion.", "The states at the Fermi level are averaged over about 0.1 eV.", "Our list of phases has no other structure of this formula, so none was compared."], "values": {"formation_energy_eV_per_atom": -0.494, "energy_above_hull_meV_per_atom": 28, "cohesive_energy_eV_per_atom": 3.93, "band_gap_eV": 0.0, "states_at_fermi_level_per_eV_per_atom": 0.55, "unenhanced_sommerfeld_coefficient_mJ_per_K2_per_mol_of_atoms": 1.3, "density_g_per_cm3": 6.46, "volume_Å3_per_atom": 18.01, "magnetic_order": "none", "dimensions_of_bonding": 3, "is_polar": false, "nearest_neighbours_Å": {"Ni–Ga": 2.45, "Mg–Ni": 2.62, "La–Ga": 3.2}, "neighbours": {"La": "6 Ga at 3.20 Å, 6 Ni at 3.51 Å and 2 Mg at 3.54 Å", "Mg": "6 Ni at 2.62 Å, 6 Ga at 2.83 Å and 2 La at 3.54 Å", "Ni": "4 Ga (1 at 2.45 and 3 at 2.47 Å), 3 Mg at 2.62 Å, 3 Ni at 3.14 Å and 3 La at 3.51 Å", "Ga": "4 Ni (1 at 2.45 and 3 at 2.47 Å), 3 Mg at 2.83 Å and 3 La at 3.20 Å"}, "shortest_distances_of_other_pairs_Å": {"Ga–Ga": 3.79}, "lowest_mixture_of_other_formulas": [{"formula": "Mg2Ni3Ga", "space_group": "R-3m", "share_of_atoms": 0.5, "formation_energy_eV_per_atom": -0.326, "structure_is_from": "OQMD"}, {"formula": "LaGa2", "space_group": "P6/mmm", "share_of_atoms": 0.25, "formation_energy_eV_per_atom": -0.819, "structure_is_from": "the Materials Project"}, {"formula": "LaNiGa", "space_group": "P2_1/c", "share_of_atoms": 0.25, "formation_energy_eV_per_atom": -0.615, "structure_is_from": "the Materials Project"}], "energy_above_that_mixture_meV_per_atom": 28}, "structure": {"cell": {"a": 4.199, "c": 7.075}, "sites": [["La", "1a", 0, 0, 0], ["Mg", "1b", 0, 0, 0.5], ["Ni", "2d", "1/3", "2/3", 0.3587], ["Ga", "2d", "1/3", "2/3", 0.7056]], "relaxed_in": "r²SCAN", "before_relaxation": {"source": "a calculated one from the Alexandria database", "space_group": "P-3m1", "cell": {"a": 4.254, "c": 7.01}, "sites": [["La", "1a", 0, 0, 0], ["Mg", "1b", 0, 0, 0.5], ["Ni", "2d", "1/3", "2/3", 0.3452], ["Ga", "2d", "1/3", "2/3", 0.7063]]}}, "notes_on_the_results": {"notes": ["The formation energy is relative to double hcp La, hcp Mg, ferromagnetic fcc Ni and α-Ga.", "No lower state came from starting with parallel or opposed spins."]}, "run_times": {"relaxation_and_ground_state": ["The learned potential PET-OMat, first guess at the structure, which DFT may not use (6 atoms): 13 s on 4 vCPUs (AMD EPYC).", "r²SCAN single point, 11 runs: from 7 s (6 atoms, 375 k-points, light settings) to 16 s (12 atoms, 225 k-points, spin-polarised, light settings) on 4 vCPUs (AMD EPYC), summing to 2.0 min.", "r²SCAN single point, 2 runs (12 atoms, 250 k-points, spin-polarised, light settings): 12 to 13 s each on 16 vCPUs (AMD EPYC).", "r²SCAN relaxation (6 atoms, 450 k-points, 5 steps): 17 s on 4 vCPUs (AMD EPYC).", "r²SCAN single point with band energies (6 atoms, 450 k-points, bands at 231 k-points): 17 s on 4 vCPUs (AMD EPYC).", "Together these used 18 vCPU-minutes."]}}